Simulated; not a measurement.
{"formula": "Sc4IrZn3", "space_group": "P4/mmm", "property": "Bader charges", "method": {"name": "r²SCAN, with Bader's analysis of the density", "program": "our DFT code", "known_error": "In our tests on over 100 crystals, our DFT code's and VASP's mean charges of an element differed by 0.01 e in the median, and by about 0.3 e at most, in perchlorates, where our DFT code's match a calculation with all the electrons."}, "notes": ["Sites are numbered by element in the order of the structure's list, and are given only where an element's atoms differ by 0.05 e or more.", "A Bader charge is not an oxidation state: in a salt it's usually smaller, and in an alloy it also counts how the atoms share the space.", "Our own script averages the atoms' charges, and gives any maximum of the density on a bond between two like atoms of a non-metal or metalloid to those atoms.", "Electrons between the atoms, as in an electride, count as an atom's unless the density has a maximum there.", "The values leave out spin–orbit coupling."], "structure": {"cell": {"a": 4.647, "c": 6.616}, "sites": [["Sc", "4i", 0, 0.5, 0.2426], ["Ir", "1a", 0, 0, 0], ["Zn", "1b", 0, 0, 0.5], ["Zn", "1c", 0.5, 0.5, 0], ["Zn", "1d", 0.5, 0.5, 0.5]], "relaxed_in": "r²SCAN", "starting_structure": "a calculated one from the Alexandria database"}, "values": {"mean_charges_e": {"Sc": 1.51, "Ir": -2.47, "Zn": -1.19}, "charges_of_unlike_sites_e": {"Zn1": -1.19, "Zn2": -1.01, "Zn3": -1.36}, "mean_basin_volumes_Å3": {"Sc": 11.4, "Ir": 30.1, "Zn": 22.4}}, "ground_state": {"method": "r²SCAN", "program": "our DFT code", "energy_above_hull_meV_per_atom": 1, "magnetic_order": "none"}, "run_times": {"this_property": ["Our DFT code, r²SCAN single point with Bader charges (8 atoms, 640 k-points): 21 s on 4 vCPUs (AMD EPYC)."]}}